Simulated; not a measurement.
{"formula": "Sc5Ru3", "space_group": "P6_3/mcm", "property": "optical response and colour of a metal", "method": {"name": "r²SCAN", "program": "dft", "known_error": "In our tests on 21 metals, its reflectance near 633 nm missed the measured one by 4 percentage points in the median, but by 19 to 28 in copper, TiN and AuAl₂, and in an earlier test by 38 in VN."}, "notes": ["The spectrum is that of independent particles, without local fields or spin–orbit coupling. The free electrons' damping isn't calculated, but taken as 0.1 eV. The transitions between bands are smeared by 0.1 eV, and their lifetimes, which would smooth peaks and dips, are left out.", "A reflectance is a flat surface's at normal incidence, and the colour is that of its mirror reflection in daylight. They and ε are means over polarisations. The film is free-standing and has that mean ε, and the sunlight is AM1.5G. The sphere is far smaller than the wavelength, and a value for a range is a mean over photon energy.", "The lowest plasmon is taken as the first energy at which ε₁ rises through zero with an ε₂ under 2, or under 5 if that zero is sharp. The strongest peak of energy loss can lie far higher. Over 8 eV ε₁ often grazes zero, so the plasmon can be many eV wide, and another zero could have counted. Its energy hasn't been tested against measurement."], "caution": "The crystal's structure or ground state is in some doubt; see the notes after the results.", "values": {"unscreened_plasma_energy_of_free_electrons_eV": 2.66, "least_unscreened_plasma_energy_over_polarisations_eV": 2.2, "polarisation_of_plasmon_and_onset": "along c", "lowest_plasmon_eV": 9.97, "interband_onset_eV": null, "reflectance_percent": {"450 nm": 59, "550 nm": 57, "633 nm": 58, "650 nm": 58}, "permittivity_at_633_nm": {"ε1": 4.0, "ε2": 29}, "interband_ε2": {"0.5 eV": 44, "0.75 eV": 41, "1 eV": 45, "1.25 eV": 36, "1.5 eV": 25, "2 eV": 28, "3 eV": 23, "5 eV": 7.3}, "colour_CIELAB": {"L*": 80, "a*": 1, "b*": -1, "C*": 1}, "sunlight_absorbed_by_an_opaque_piece_percent": 41, "daylight_through_a_10_nm_film_percent": 16, "width_of_hyperbolic_range_eV": 0.0, "absorption_of_a_small_sphere_in_water_um2_per_um3": {"400 to 700 nm": 11, "700 to 1350 nm": 4.1}, "mean_interband_ε2_from_800_to_2500_nm": 38}, "structure": {"cell": {"a": 7.703, "c": 5.861}, "sites": [["Sc", "4d", "1/3", "2/3", 0], ["Sc", "6g", 0.2588, 0, 0.25], ["Ru", "6g", 0.6029, 0, 0.25]], "relaxed_in": "r²SCAN", "starting_structure": "a calculated one from the Materials Project"}, "ground_state": {"method": "r²SCAN", "program": "dft", "energy_above_hull_meV_per_atom": 93, "magnetic_order": "none"}, "notes_on_the_results": {"notes": ["The free electrons' plasma energy is 2.66 eV (2.2 across c and 3.4 along c). The plasmon is given for light polarised along c, where the crystal conducts best. That polarisation's ε₁ first rises through zero at 0.68 eV, but with an ε₂ of 29 that is too damped to count as a plasmon. The lowest zero that is sharp, or has little loss, is the plasmon at 9.97 eV.", "For light polarised along c, the ε₂ of the transitions between bands is already over 1 at 0.3 eV, the lowest energy that is looked at, so no onset is given. A clear window, in which it stays under 1 just above the plasmon, is looked for only where the plasmon lies under 5 eV.", "At 633 nm, by axis, ε is 6.6 + 32i across c and −1.3 + 23i along c.", "Between 0.5 and 5 eV, a small sphere of it in water absorbs with its most prominent peak at 1.48 eV, where its cross-section for each volume is 6.0 μm² per μm³ and ε is −2.7 + 17i for the polarisation that absorbs most. By 5 eV that cross-section has risen further, to 71. The sphere's plasmon needs ε₁ near −3.5 and a small ε₂.", "From 1.83 eV to 2.57 eV, ε₁ is negative for one polarisation and positive for another, and that is the widest of several such stretches. But to count as hyperbolic it has to be larger in size than ε₂ in both, and no such range is 0.05 eV wide. Within that stretch it comes nearest at 2.29 eV, where ε is 3.3 + 28i across c and −2.2 + 19i along c.", "The remaining notes are on the crystal's structure and ground state.", "Another structure of this formula, one from Alexandria in space group P4/mmm, lies 92 meV per atom below the crystal."]}, "run_times": {"this_property": ["r²SCAN single point with independent-particle optics (16 atoms, 288 k-points, 272 bands, k·p interpolation between the k-points): 3.0 min on 4 vCPUs (AMD EPYC)."]}}